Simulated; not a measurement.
{"formula": "Sc2AgSn", "space_group": "Fm-3m", "property": "magnetic moments under pressure", "method": {"name": "r²SCAN, from cells of slightly less and more volume with the shape and atoms relaxed, at 0 K", "program": "dft", "known_error": "In our tests of r²SCAN on three strongly magnetic metals, the net moment's fall with pressure was within 12% of the measured one in two of them, but three times too small in YFe₂, and in 29 crystals whose d ln m/d ln V was 1 or more, another meta-GGA found no magnetic order in half, and typically differed by a factor of two in the rest."}, "notes": ["The values leave out spin–orbit coupling.", "The remaining notes are on the crystal's structure and ground state.", "r²SCAN can give a metal moments that are too large, or that the real one lacks, and can choose the wrong order."], "caution": "Some of these results are doubtful; see the notes after them.", "structure": {"cell": {"a": 6.968}, "sites": [["Sc", "8c", 0.25, 0.25, 0.25], ["Ag", "4a", 0, 0, 0], ["Sn", "4b", 0.5, 0.5, 0.5]], "relaxed_in": "r²SCAN", "starting_structure": "a calculated one from the Alexandria database"}, "values": {"log_moment_slope_with_log_volume": 1.17, "hydrostatic_bulk_modulus_GPa": 81.3}, "ground_state": {"method": "r²SCAN", "program": "dft", "energy_above_hull_meV_per_atom": 73, "magnetic_order": "ferromagnetic"}, "notes_on_the_results": {"notes": ["With 2% less and more volume (steps of 0.02 in ln V), and the shape and atoms relaxed, in the same magnetic order, the pressure changes by +1.69 and −1.56 GPa, which is a bulk modulus of 81.3 GPa.", "The integral of the spin density's size, which is 0.32 μB per atom, changes by −2.31% when squeezed and by +2.37% when stretched, so d ln m/d ln V is 1.17. The net moment changes by −0.023 and +0.023 μB per formula unit.", "Its elastic constants didn't settle whether the structure is mechanically stable, and these results are for it with its symmetry kept."]}, "run_times": {"this_property": ["r²SCAN relaxation in a fixed cell, 3 runs (4 atoms, 14×14×14 k-mesh, spin-polarised, 1 step): 9 to 16 s each on 16 vCPUs (Intel Xeon), summing to 36 s."]}}